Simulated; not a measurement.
{"formula": "Ag6Ga", "space_group": "R-3m", "property": "Bader charges", "method": {"name": "r²SCAN, with Bader's analysis of the density", "program": "our DFT code", "known_error": "In our tests on over 100 crystals, our DFT code's and VASP's mean charges of an element differed by 0.01 e in the median, and by about 0.3 e at most, in perchlorates, where our DFT code's match a calculation with all the electrons."}, "notes": ["Sites are numbered by element in the order of the structure's list, and are given only where an element's atoms differ by 0.05 e or more.", "A Bader charge is not an oxidation state: in a salt it's usually smaller, and in an alloy it also counts how the atoms share the space.", "Our own script averages the atoms' charges, and gives any maximum of the density on a bond between two like atoms of a non-metal or metalloid to those atoms.", "Electrons between the atoms, as in an electride, count as an atom's unless the density has a maximum there."], "structure": {"cell": {"a": 4.595, "c": 19.683}, "sites": [["Ag", "6c", 0, 0, 0.1407], ["Ag", "6c", 0, 0, 0.2875], ["Ag", "6c", 0, 0, 0.4296], ["Ga", "3a", 0, 0, 0]], "relaxed_in": "r²SCAN", "starting_structure": "a calculated one from the Alexandria database"}, "values": {"mean_charges_e": {"Ag": -0.04, "Ga": 0.25}, "charges_of_unlike_sites_e": {"Ag1": -0.03, "Ag2": -0.09, "Ag3": 0.0}, "mean_basin_volumes_Å3": {"Ag": 17.4, "Ga": 15.7}}, "ground_state": {"method": "r²SCAN", "program": "our DFT code", "energy_above_hull_meV_per_atom": 41, "magnetic_order": "none"}, "run_times": {"this_property": ["Our DFT code, r²SCAN single point with Bader charges (7 atoms, 864 k-points): 15 s on 4 vCPUs (AMD EPYC)."]}}